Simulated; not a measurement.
{"formula": "Ti4Nb4Sn3", "space_group": "I4/mmm", "property": "relaxed structure and formation energy", "method": {"name": "r²SCAN", "program": "dft", "known_error": "On alloys and other crystals with few anions or none in our tests, it missed measured formation enthalpies by 0.05 eV per atom and volumes by 1.5% on average. Its competing phases and elements may have used any of our builds. Put on one zero, their energies agreed within 0.13 meV per atom in nine of ten, but about one magnetic run in fifty ended in another state."}, "notes": ["A learned potential took the relaxation's first steps, and DFT finished it. No distortion of lower symmetry was looked for, except any that an order of spins or orbitals brings, so the crystal may be unstable against one.", "The values with spin–orbit coupling rest on a further run, with no atom moved. All the others leave it out.", "The hull is built from a list of measured and predicted phases of these elements, in the same method. Most of those were relaxed by a learned potential and then loosely by DFT, which in a few left the potential's cell as it was.", "In our tests the cohesive energies of 22 transition metals missed by 0.4 eV per atom on average, and a compound carries its elements' errors in proportion.", "The states at the Fermi level are averaged over about 0.1 eV.", "A label such as Ti1 counts that element's sites, in the structure's order.", "The formation energy is relative to ω-Ti (lower in r²SCAN than its usual form), bcc Nb and grey Sn.", "Our list of phases has no other structure of this formula, so none was compared.", "r²SCAN puts grey tin, the reference for Sn, about 0.1 eV per atom too far below white tin, the metal (against the real difference in Mehl et al., arXiv:2010.07168). So a metal's formation energy can be about 0.1 eV too high for each Sn atom, as our fit to measured intermetallics also finds, with a wide scatter. That changes its energy above the hull only where elemental Sn is a competing phase."], "structure": {"cell": {"a": 3.463, "c": 33.808}, "sites": [["Ti", "4e", 0, 0, 0.1832], ["Ti", "4e", 0, 0, 0.4523], ["Nb", "4e", 0, 0, 0.0888], ["Nb", "4e", 0, 0, 0.2728], ["Sn", "2a", 0, 0, 0], ["Sn", "4e", 0, 0, 0.3643]], "relaxed_in": "r²SCAN", "before_relaxation": {"source": "a calculated one from the Alexandria database", "space_group": "I4/mmm", "cell": {"a": 3.472, "c": 33.934}, "sites": [["Ti", "4e", 0, 0, 0.1832], ["Ti", "4e", 0, 0, 0.4523], ["Nb", "4e", 0, 0, 0.0889], ["Nb", "4e", 0, 0, 0.273], ["Sn", "2a", 0, 0, 0], ["Sn", "4e", 0, 0, 0.3641]]}}, "values": {"formation_energy_eV_per_atom": -0.236, "energy_above_hull_meV_per_atom": 92, "cohesive_energy_eV_per_atom": 5.17, "band_gap_eV": 0.0, "states_at_fermi_level_per_eV_per_atom": 0.94, "unenhanced_sommerfeld_coefficient_mJ_per_K2_per_mol_of_atoms": 2.23, "density_g_per_cm3": 7.53, "volume_Å3_per_atom": 18.43, "magnetic_order": "none", "formation_energy_with_spin_orbit_eV_per_atom": -0.237, "band_gap_with_spin_orbit_eV": 0.0, "states_at_fermi_level_with_spin_orbit_per_eV_per_atom": 0.94, "dimensions_of_bonding": 3, "is_polar": false, "nearest_neighbours_Å": {"Ti–Nb": 2.82, "Nb–Sn": 2.92, "Ti–Sn": 2.93}, "neighbours": {"Ti1": "6 Nb (4 at 2.87, 1 at 3.03 and 1 at 3.19 Å), 4 Sn at 2.93 Å and 4 Ti at 3.46 Å", "Ti2": "4 Nb at 2.82 Å, 5 Sn (4 at 2.93 and 1 at 2.97 Å) and 5 Ti (1 at 3.23 and 4 at 3.46 Å)", "Nb1": "5 Ti (4 at 2.82 and 1 at 3.19 Å), 5 Sn (4 at 2.92 and 1 at 3.00 Å) and 4 Nb at 3.46 Å", "Nb2": "5 Ti (4 at 2.87 and 1 at 3.03 Å), 8 Nb (4 at 2.89 and 4 at 3.46 Å) and 1 Sn at 3.09 Å", "Sn1": "8 Ti at 2.93 Å, 2 Nb at 3.00 Å and 4 Sn at 3.46 Å", "Sn2": "5 Nb (4 at 2.92 and 1 at 3.09 Å) and 5 Ti (4 at 2.93 and 1 at 2.97 Å)"}, "lowest_mixture_of_other_formulas": [{"formula": "Ti2NbSn", "space_group": "Cmcm", "share_of_atoms": 0.455, "formation_energy_eV_per_atom": -0.358, "structure_is_from": "OQMD"}, {"formula": "Nb3Sn", "space_group": "Pm-3n", "share_of_atoms": 0.273, "formation_energy_eV_per_atom": -0.226, "structure_is_from": "the Materials Project"}, {"formula": "Ti3NbSn2", "space_group": "P-3m1", "share_of_atoms": 0.273, "formation_energy_eV_per_atom": -0.379, "structure_is_by_analogy": true}], "energy_above_that_mixture_meV_per_atom": 92}, "notes_on_the_results": {"notes": ["No lower state came from starting with parallel or opposed spins. The first, coarse run had moments, which died in the relaxation."]}, "run_times": {"relaxation_and_ground_state": ["The learned potential PET-MAD, first guess at the structure, which DFT may not use (11 atoms): 15 s on 4 vCPUs (AMD EPYC).", "r²SCAN single point, 17 runs (11 atoms): from 9 s (256 k-points, light settings) to 75 s (256 k-points, spin-polarised, light settings) on 4 vCPUs, summing to 9.9 min.", "r²SCAN single point, 4 runs (22 atoms, spin-polarised, light settings): from 15 s to 50 s (both of those: 128 k-points) on 16 vCPUs, summing to 2.1 min.", "r²SCAN relaxation, 2 runs (11 atoms, 256 k-points, spin-polarised, 6 steps): 15 to 16 s each on 16 vCPUs (AMD EPYC).", "r²SCAN single point with band energies (11 atoms, 256 k-points, bands at 128 k-points): 9 s on 16 vCPUs (AMD EPYC).", "r²SCAN single point with density of states (11 atoms, 121 k-points, 968-point k-mesh for the density of states): 24 s on 4 vCPUs (Intel Xeon).", "r²SCAN+SOC single point with density of states (11 atoms, 121 k-points, 968-point k-mesh for the density of states): 21 s on 16 vCPUs (AMD EPYC).", "Together these used 92 vCPU-minutes."]}}